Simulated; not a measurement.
{"formula": "Ba3Mn2WO9", "space_group": "P-3m1", "property": "plasma frequency and Fermi velocity", "method": {"name": "r²SCAN+U (U = 1.7 eV on Mn and 3 eV on W)", "program": "The DFT code and BoltzTraP2 26.3.1", "known_error": "In our tests on 28 metals, its plasma frequencies missed the measured ones by 13% in the median and were mostly too high, most of all in the magnets Fe and FeSn, at 1.7 and 2.6 times the measured."}, "notes": ["BoltzTraP2 interpolated the bands from 2206 irreducible k-points. The sums over the Fermi surface are at 300 K, without spin–orbit coupling. The plasma frequency is Drude's, unscreened. All electrons are taken to have one mean free path λ, which isn't calculated. Correlations that make electrons heavier are left out.", "These figures depend on the U, and this method can leave a real Mott insulator metallic.", "These are the figures of the magnetic order that is given, and can change much with that order.", "The remaining notes are on the crystal's structure and ground state.", "r²SCAN+U can choose the wrong magnetic order, or give one to a crystal that really has none."], "caution": "Some of these results are doubtful; see the notes after them.", "values": {"plasma_frequency_eV": 0.76, "rms_fermi_velocity_1e5_m_per_s": 3.45, "resistivity_times_mean_free_path_1e-16_ohm_m2": 318, "lowest_plasma_frequency_eV": 0.48, "highest_plasma_frequency_eV": 0.86, "resistivity_times_mean_free_path_along_best_axis_1e-16_ohm_m2": 248, "resistivity_times_mean_free_path_along_worst_axis_1e-16_ohm_m2": 723, "spin_polarisation_of_current_percent": 100}, "structure": {"cell": {"a": 5.703, "c": 7.02}, "sites": [["Ba", "1a", 0, 0, 0], ["Ba", "2d", "1/3", "2/3", 0.324], ["Mn", "2d", "1/3", "2/3", 0.8448], ["W", "1b", 0, 0, 0.5], ["O", "3e", 0.5, 0, 0], ["O", "6i", 0.1597, 0.8403, 0.6581]], "relaxed_in": "r²SCAN+U (U = 1.7 eV on Mn and 3 eV on W)", "starting_structure": "a calculated one from the Alexandria database"}, "ground_state": {"method": "r²SCAN+U", "program": "dft", "energy_above_hull_meV_per_atom": 10, "magnetic_order": "ferromagnetic", "kind_of_order_is_decided_in_this_method": false}, "notes_on_the_results": {"notes": ["The plasma frequency is 0.86 eV in the ab plane and 0.48 along c, with a root mean square of 0.76.", "The resistivity times λ is 248 × 10⁻¹⁶ Ω m² in the ab plane and 723 along c, with a harmonic mean of 318.", "The mean plasma frequency is 0.76 eV for the majority spin and 0.00 eV for the minority spin, which add in squares. In these sums the two spins have 0.02 and 0.00 states per eV and atom. With one relaxation time, the current's spin polarisation is 100%, in favour of the majority spin.", "In this method it has few carriers, whose number rests on a slight overlap of the bands, so these figures are only rough.", "The remaining notes are on the crystal's structure and ground state.", "The Mn ions lie on a symmetry axis and, by a rough count from the net moment, may have their d level partly filled, and no run started from a Jahn–Teller distortion that alternates from ion to ion. So r²SCAN+U could have missed a gap that needs such a distortion, or an order of the orbitals or charges.", "The crystal comes out as a metal with its U, which suits insulators: a U favours moments, and an order of charges or orbitals that would open a gap can be missed."]}, "run_times": {"this_property": ["r²SCAN+U single point with band energies, 13 runs (15 atoms, 525 k-points, spin-polarised): from 14 s (bands at 55 k-points) to 66 s (bands at 320 k-points) on 16 vCPUs (AMD EPYC), summing to 8.9 min.", "BoltzTraP2, band interpolation and Boltzmann transport, 5 runs (15 atoms, 2 bands): from 2 s (55 irreducible k-points) to 25 s (2,206 irreducible k-points) on 4 vCPUs (Intel Xeon), summing to 38 s.", "Together these used 2.4 vCPU-hours."]}}